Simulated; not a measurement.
{"material": "amorphous Ta₀.₆Y₀.₄O₂.₁ on monolayer MoTe₂", "family": "amorphous insulators on monolayer channels", "design": {"channel": "MoTe2", "host": "Ta", "guest": "Y", "share": 0.4, "nitrogen": 0}, "what": "one cell of amorphous Ta₀.₆Y₀.₄O₂.₁", "formula": "Ta19Y13O67", "method": "Quenched from the melt with the learned potential PET-MAD, which also gave the vibrations, and relaxed with its cell in r²SCAN (our DFT code). The gap with vibrations is from one snapshot, so its difference from the gap at rest is noisy. A gap is at Γ. It passes over one filled level for every 20 anions, and up to as many empty ones that are spread over fewer than ten atoms. The optical permittivity is from r²SCAN in VASP.", "check_against_measurements": {"summary": "This method failed its check, against 20 barriers for holes by photoemission on MoS₂ and WS₂ of one or more layers. A change of insulator was 1.31 eV off (root mean square), where 0.5 was allowed and predicting no change gives 1.28. The values were 1.0 eV off, and the worst, one each of TiO₂ and ZnO, 2.5 eV. Three changes of channel on silica were 0.95 eV off, against 0.57. Six conduction edges by internal photoemission were from 0.4 eV too low to 1.4 eV too high. These figures are from before hydrogen was tethered to the anions in the melt. The channel's gap, which the barrier for electrons subtracts, is unchecked, as are the density, the permittivity and the bonds.", "properties": {}}, "caveats": ["By our own rule, a cell is partly crystallised if its cations' strongest Bragg peak is over half a perfect crystal's. Glassy ones have 0.15 to 0.4 of it, and some lie between.", "The hybrid's gaps of these glasses can miss those of real films by about 2 eV either way. Silica's is 9.9 eV against a measured 8.9 (Afanas'ev and Stesmans, 2000)."], "quench_ps": 14.1, "partly_crystallised": false, "density_g_cm3": 6.382, "optical_permittivity_zz": 3.716, "gap_ev": {"r2scan": 4.347, "hse06": 5.432, "dielectric_dependent_pbe0": 6.382, "dielectric_dependent_pbe0_with_vibrations": 6.358}, "cations": {"Ta": {"anions_around": 5.684, "median_bond_angstrom": 1.965}, "Y": {"anions_around": 6.846, "median_bond_angstrom": 2.311}}, "largest_force_left_ev_angstrom": 0.347, "structure_from_learned_potential": {"lattice_angstrom": [[11.372, 0.0, 0.0], [0.0, 11.372, 0.0], [0.0, 0.0, 11.372]], "sites_fractional": [["O", 0.5256, 0.7751, 0.4977], ["Ta", 0.5749, 0.085, 0.7813], ["Ta", 0.2694, 0.072, 0.9256], ["O", 0.0019, 0.5029, 0.0426], ["O", 0.5182, 0.6911, 0.2764], ["O", 0.6837, 0.0458, 0.1845], ["O", 0.963, 0.0134, 0.2221], ["Ta", 0.7088, 0.1624, 0.5441], ["O", 0.884, 0.1888, 0.5701], ["O", 0.4304, 0.1228, 0.8595], ["Y", 0.8586, 0.1821, 0.2353], ["O", 0.2084, 0.1465, 0.7839], ["O", 0.9237, 0.0654, 0.8441], ["O", 0.542, 0.1428, 0.6233], ["O", 0.7757, 0.6275, 0.0507], ["Ta", 0.1764, 0.7289, 0.2709], ["O", 0.0292, 0.6897, 0.9213], ["O", 0.3991, 0.7432, 0.6873], ["Y", 0.209, 0.7654, 0.9703], ["O", 0.5657, 0.472, 0.9865], ["O", 0.0835, 0.7722, 0.1342], ["Ta", 0.0764, 0.324, 0.0081], ["O", 0.302, 0.7629, 0.1465], ["O", 0.2205, 0.3493, 0.083], ["Y", 0.6892, 0.9102, 0.0432], ["O", 0.8706, 0.4454, 0.6353], ["O", 0.1778, 0.334, 0.3065], ["O", 0.1878, 0.5719, 0.2911], ["Y", 0.4753, 0.2957, 0.9748], ["O", 0.7769, 0.1001, 0.3935], ["Ta", 0.8041, 0.1796, 0.8912], ["Y", 0.9872, 0.9997, 0.0328], ["O", 0.5592, 0.1539, 0.3888], ["O", 0.5117, 0.8916, 0.1113], ["O", 0.4693, 0.2932, 0.1721], ["O", 0.5331, 0.9249, 0.7543], ["O", 0.7823, 0.5394, 0.8371], ["Ta", 0.0297, 0.7798, 0.5673], ["O", 0.6656, 0.9774, 0.5247], ["O", 0.9074, 0.3278, 0.3726], ["O", 0.9407, 0.6364, 0.2345], ["Y", 0.3869, 0.1245, 0.4768], ["Ta", 0.9538, 0.3496, 0.5322], ["O", 0.6759, 0.31, 0.4857], ["O", 0.9854, 0.3005, 0.1452], ["Y", 0.2564, 0.4411, 0.4551], ["Ta", 0.6421, 0.0056, 0.3334], ["O", 0.1567, 0.9488, 0.9555], ["Y", 0.7142, 0.5653, 0.6524], ["Y", 0.9749, 0.5211, 0.808], ["O", 0.3582, 0.9021, 0.9065], ["Ta", 0.4658, 0.7935, 0.839], ["O", 0.7014, 0.6428, 0.4694], ["O", 0.7003, 0.2953, 0.2218], ["Y", 0.907, 0.8442, 0.2856], ["O", 0.2917, 0.1152, 0.2999], ["O", 0.2986, 0.2632, 0.5807], ["O", 0.3557, 0.6679, 0.8888], ["O", 0.0424, 0.9219, 0.6404], ["O", 0.5697, 0.4775, 0.3338], ["Y", 0.0198, 0.4498, 0.2682], ["Ta", 0.2339, 0.3199, 0.7226], ["O", 0.4803, 0.9498, 0.3409], ["Y", 0.4021, 0.5446, 0.7294], ["O", 0.0688, 0.7877, 0.3851], ["Ta", 0.3012, 0.2561, 0.2262], ["O", 0.9038, 0.3103, 0.8924], ["Ta", 0.4382, 0.8232, 0.2341], ["Ta", 0.9396, 0.6618, 0.0683], ["O", 0.369, 0.3638, 0.8155], ["Ta", 0.5742, 0.314, 0.3143], ["Ta", 0.6577, 0.5915, 0.9349], ["Ta", 0.3492, 0.7994, 0.534], ["O", 0.8705, 0.8347, 0.0777], ["O", 0.7267, 0.7611, 0.6697], ["O", 0.8372, 0.1284, 0.0432], ["O", 0.1203, 0.3897, 0.8488], ["Ta", 0.7063, 0.8129, 0.5216], ["O", 0.5711, 0.6189, 0.7878], ["O", 0.7141, 0.8531, 0.3288], ["Y", 0.02, 0.1017, 0.6911], ["O", 0.1952, 0.7434, 0.5692], ["O", 0.9808, 0.664, 0.6679], ["O", 0.2387, 0.4735, 0.6534], ["O", 0.3348, 0.9555, 0.559], ["Ta", 0.535, 0.6031, 0.4354], ["O", 0.5397, 0.515, 0.5823], ["O", 0.3911, 0.3161, 0.3694], ["O", 0.1095, 0.1628, 0.9854], ["O", 0.3686, 0.6083, 0.4681], ["O", 0.7346, 0.1471, 0.7179], ["O", 0.075, 0.285, 0.6358], ["O", 0.876, 0.8195, 0.4884], ["O", 0.6877, 0.0167, 0.8928], ["O", 0.3261, 0.1516, 0.057], ["O", 0.5964, 0.7594, 0.9475], ["O", 0.0618, 0.462, 0.47], ["O", 0.3013, 0.8083, 0.3594], ["O", 0.6352, 0.2315, 0.8944]]}, "structure_after_r2scan": {"lattice_angstrom": [[11.644, 0.374, 0.306], [0.374, 10.729, 0.122], [0.306, 0.122, 11.822]], "sites_fractional": [["O", 0.5142, 0.7825, 0.5107], ["Ta", 0.5836, 0.0778, 0.7869], ["Ta", 0.2635, 0.0849, 0.9278], ["O", 0.9582, 0.5118, 0.96], ["O", 0.5182, 0.7245, 0.2954], ["O", 0.6933, 0.0499, 0.1911], ["O", 0.9542, 0.0197, 0.225], ["Ta", 0.7326, 0.1552, 0.5609], ["O", 0.9063, 0.1814, 0.5669], ["O", 0.4369, 0.1237, 0.862], ["Y", 0.8561, 0.2055, 0.2301], ["O", 0.2093, 0.1382, 0.7838], ["O", 0.9225, 0.0268, 0.8696], ["O", 0.5605, 0.1486, 0.637], ["O", 0.7652, 0.6671, 0.004], ["Ta", 0.2065, 0.7274, 0.3072], ["O", 0.0499, 0.7461, 0.9789], ["O", 0.3874, 0.7574, 0.6948], ["Y", 0.229, 0.7662, 0.0196], ["O", 0.5779, 0.4652, 0.9924], ["O", 0.11, 0.7912, 0.1966], ["Ta", 0.0662, 0.3588, 0.0023], ["O", 0.326, 0.7632, 0.178], ["O", 0.1701, 0.436, 0.0789], ["Y", 0.685, 0.8776, 0.05], ["O", 0.883, 0.4646, 0.5904], ["O", 0.1626, 0.2508, 0.2451], ["O", 0.2145, 0.553, 0.299], ["Y", 0.4713, 0.3036, 0.9569], ["O", 0.7874, 0.1112, 0.3989], ["Ta", 0.7996, 0.1547, 0.8945], ["Y", 0.9895, 0.9923, 0.0445], ["O", 0.5831, 0.1907, 0.397], ["O", 0.5127, 0.9155, 0.1204], ["O", 0.4646, 0.282, 0.1523], ["O", 0.5431, 0.9156, 0.7599], ["O", 0.7638, 0.5083, 0.8109], ["Ta", 0.0242, 0.7794, 0.5823], ["O", 0.6714, 0.9718, 0.525], ["O", 0.9193, 0.3356, 0.3634], ["O", 0.9535, 0.6132, 0.1947], ["Y", 0.4304, 0.1265, 0.5038], ["Ta", 0.9673, 0.3394, 0.5126], ["O", 0.7031, 0.3219, 0.5607], ["O", 0.9636, 0.3392, 0.1296], ["Y", 0.2861, 0.4383, 0.4559], ["Ta", 0.6668, 0.0134, 0.3404], ["O", 0.1753, 0.9649, 0.0075], ["Y", 0.686, 0.5162, 0.6357], ["Y", 0.9536, 0.4751, 0.7669], ["O", 0.3518, 0.9126, 0.9058], ["Ta", 0.4544, 0.7895, 0.8389], ["O", 0.6835, 0.6221, 0.4608], ["O", 0.6916, 0.3306, 0.2258], ["Y", 0.9312, 0.8331, 0.291], ["O", 0.3233, 0.0347, 0.2326], ["O", 0.3133, 0.2662, 0.5815], ["O", 0.3464, 0.6648, 0.8962], ["O", 0.0095, 0.9349, 0.6401], ["O", 0.4981, 0.4679, 0.3473], ["Y", 0.0611, 0.4367, 0.2589], ["Ta", 0.2281, 0.323, 0.7159], ["O", 0.504, 0.9794, 0.3569], ["Y", 0.3799, 0.5529, 0.7289], ["O", 0.0751, 0.7536, 0.4126], ["Ta", 0.3104, 0.2011, 0.2096], ["O", 0.8929, 0.2707, 0.8183], ["Ta", 0.4308, 0.8722, 0.2474], ["Ta", 0.927, 0.6648, 0.0476], ["O", 0.3535, 0.3652, 0.8103], ["Ta", 0.5483, 0.3148, 0.2831], ["Ta", 0.6533, 0.5838, 0.9138], ["Ta", 0.3384, 0.8163, 0.546], ["O", 0.8682, 0.8372, 0.1019], ["O", 0.717, 0.724, 0.6583], ["O", 0.84, 0.1583, 0.0422], ["O", 0.1168, 0.3892, 0.8392], ["Ta", 0.711, 0.7937, 0.5195], ["O", 0.5521, 0.6052, 0.7877], ["O", 0.7341, 0.8476, 0.3364], ["Y", 0.0092, 0.1137, 0.72], ["O", 0.1907, 0.7674, 0.5917], ["O", 0.9908, 0.6611, 0.6892], ["O", 0.2347, 0.4825, 0.6425], ["O", 0.3284, 0.9829, 0.5708], ["Ta", 0.5196, 0.6201, 0.4326], ["O", 0.5055, 0.5191, 0.5776], ["O", 0.369, 0.2629, 0.3508], ["O", 0.1078, 0.1837, 0.9798], ["O", 0.3486, 0.6379, 0.4594], ["O", 0.7545, 0.0988, 0.7162], ["O", 0.0725, 0.2984, 0.647], ["O", 0.8757, 0.7974, 0.4956], ["O", 0.6878, 0.0055, 0.9091], ["O", 0.3178, 0.1931, 0.0373], ["O", 0.5722, 0.7544, 0.946], ["O", 0.1044, 0.4067, 0.4463], ["O", 0.2984, 0.8503, 0.3798], ["O", 0.6354, 0.2319, 0.874]]}, "run_times": ["r²SCAN and HSE06 on the channel in our DFT code, 2 runs (3 to 12 atoms): 17 to 235 s each on 16 vCPUs (AMD EPYC, Intel Xeon).", "melt, quench and vibrations of the glass with PET-MAD, 6 runs (99 atoms): 1,060 to 2,200 s each on 4 vCPUs (AMD EPYC, Intel Xeon).", "r²SCAN relaxation of the glass in our DFT code, 6 runs (99 atoms): 220 to 513 s each on 16 vCPUs (AMD EPYC, Intel Xeon).", "levels of the glass in our DFT code, once with HSE06 and twice with dielectric-dependent PBE0, 6 runs (99 atoms): 176 to 459 s each on 16 vCPUs (AMD EPYC, Intel Xeon).", "melt and quench of the film with PET-MAD, 16 runs (142 atoms): 1,502 to 2,616 s each on 4 vCPUs (AMD EPYC, Intel Xeon).", "relaxation of the sheet on the film with PET-MAD and D3, 16 runs (178 atoms): 366 to 840 s each on 4 vCPUs (AMD EPYC, Intel Xeon).", "r²SCAN+rVV10 relaxation of the stack in our DFT code, 16 runs (178 atoms): 103 to 316 s each on 16 vCPUs (AMD EPYC, Intel Xeon)."]}